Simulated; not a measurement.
{"formula": "ZrFeRh4Zn2", "space_group": "P4/mmm", "property": "magnetic moments under pressure", "method": {"name": "r²SCAN, from cells of slightly less and more volume with the shape and atoms relaxed, at 0 K", "program": "dft", "known_error": "In our tests of r²SCAN on three strongly magnetic metals, the net moment's fall with pressure was within 12% of the measured one in two of them, but three times too small in YFe₂, and in 29 crystals whose d ln m/d ln V was 1 or more, another meta-GGA found no magnetic order in half, and typically differed by a factor of two in the rest."}, "notes": ["The remaining notes are on the crystal's structure and ground state.", "r²SCAN can give a metal moments that are too large, or that the real one lacks, and can choose the wrong order."], "values": {"log_moment_slope_with_log_volume": 0.44, "hydrostatic_bulk_modulus_GPa": 199}, "structure": {"cell": {"a": 4.308, "c": 6.153}, "sites": [["Zr", "1a", 0, 0, 0], ["Fe", "1d", 0.5, 0.5, 0.5], ["Rh", "4i", 0, 0.5, 0.2635], ["Zn", "1b", 0, 0, 0.5], ["Zn", "1c", 0.5, 0.5, 0]], "relaxed_in": "r²SCAN", "starting_structure": "a calculated one from the Open Quantum Materials Database"}, "ground_state": {"method": "r²SCAN", "program": "dft", "energy_above_hull_meV_per_atom": 0, "magnetic_order": "ferromagnetic"}, "notes_on_the_results": {"notes": ["With 2% less and more volume (steps of 0.02 in ln V), and the shape and atoms relaxed, in the same magnetic order, the pressure changes by +4.16 and −3.78 GPa, which is a bulk modulus of 199 GPa. Each 1% of volume changes a by 0.34% and c by 0.32%.", "The integral of the spin density's size, which is 0.68 μB per atom, changes by −0.87% when squeezed and by +0.87% when stretched, so d ln m/d ln V is 0.44. The net moment changes by −0.012 and +0.012 μB per formula unit."]}, "run_times": {"this_property": ["r²SCAN relaxation in a fixed cell, 5 runs (8 atoms, 768 k-points, spin-polarised): from 11 s to 30 s (both of those: 1 step) on 16 vCPUs, summing to 85 s."]}}